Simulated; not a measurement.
{"formula": "CoGeTe", "space_group": "Pbca", "property": "point defect", "of": {"defect": "I on Te's site"}, "method": {"name": "DD-RSH-CAM supercell at one k-point, with the atoms held where r²SCAN left them after a search in PBEsol, and corrected for its size", "program": "VASP 6.6.1, with our DFT code for the band gap and the permittivities, and pydefect 0.10.1 for the correction", "known_error": "Seventeen donors' levels were 0.19 eV from measured ones on average, but the six deeper than 0.1 eV were 0.4 off and the worst 1.7."}, "caution": "Some of these results are doubtful; see the notes after them.", "values": {"stable_charges": null, "transition_levels": null}, "structure": {"cell": {"a": 6.168, "b": 6.208, "c": 11.128}, "sites": [["Co", "8c", 0, 0.1105, 0.1108], ["Ge", "8c", 0.1631, 0.2256, 0.9315], ["Te", "8c", 0.1184, 0.0093, 0.6755]], "relaxed_in": "r²SCAN", "starting_structure": "a calculated one from the Materials Project"}, "ground_state": {"method": "r²SCAN", "program": "our DFT code", "energy_above_hull_meV_per_atom": 18, "magnetic_order": "none"}, "notes_on_the_results": {"notes": ["Those differ slightly, which adds to the error of any difference between the runs, and can by itself fail a check.", "Charges from +1 to −1 were calculated, in a supercell of 96 atoms whose images lie 12.4 Å apart. There, at one mean-value k-point, away from Γ, VASP relaxed ten defect structures with PBEsol, and then, with r²SCAN, the best at each charge that the defect held. A relaxation stops, often at its first step in the second functional, once it is predicted to gain under 4 meV more in the first or 8 meV in the second, and that gain is counted. One that runs out of steps may have up to 50 meV left. The size correction (after Kumagai and Oba) uses a static permittivity of 31 to 33 by axis, from our DFT code's perturbation theory with r²SCAN. That functional gives this crystal a direct gap of only 0.34 eV, so the permittivity is a rough one, from a coarse k-mesh that avoids the points of high symmetry.", "VASP then ran DD-RSH-CAM on two of the defect's structures and on the perfect cell, with the atoms held. Those are the states that were stable in r²SCAN or might become so, and the hybrid hasn't tested any other charge. The valence-band top is the perfect cell's highest level, moved by r²SCAN's step from its k-point to the true top, and the gap of 0.8 eV is DD-RSH-CAM's by our DFT code. These values leave out spin–orbit coupling, which hardly changes the ground state's gap. DD-RSH-CAM's share of exact exchange falls from 100% at short range to 4% at long range, which is the inverse of the crystal's electronic permittivity, and is half way between at 0.4 Å. Where a band edge is made of d levels whose shell isn't full, DD-RSH-CAM's gap can be far too wide: by 1 to 3 eV in the monoxides from MnO to NiO (Liu et al., 2020, J. Phys.: Condens. Matter 32, 015502). In our tests it is 0.7 eV too wide in TiO₂, whose shell is empty, and in LiCoO₂, whose cobalt has no moment, it is 6.5 eV where HSE06 gives 4.2.", "Its levels in DD-RSH-CAM aren't settled, since not every run finished soundly.", "Counting from the valence-band top, the study from r²SCAN's energies, in HSE06's gap of 0.8 eV, has (+1/0) shallow, about 0.01 eV from the conduction-band bottom by a hydrogen-like model.", "These further numbers aren't settled. DD-RSH-CAM has only a state at a charge of +1, and so no level.", "The remaining notes are on the crystal's structure and ground state.", "The ground state's band edges weren't searched for again with spin–orbit coupling, so its gap with that may be too wide.", "In r²SCAN, a gap as narrow as this crystal's is often half the real one, or less."]}, "run_times": {"this_property": ["Our DFT code, r²SCAN DFPT permittivity and Born charges with their ground state (24 atoms, 90 k-points, 324-point k-mesh for the density and further k-points of its own for the field's response): 3.8 min on 16 vCPUs (AMD EPYC).", "Our DFT code, RPA@r²SCAN dielectric matrix at one q-point with its ground state (24 atoms, 2 k-points, 1,778 empty bands, 150 eV screening cutoff): 97 s on 16 vCPUs (AMD EPYC).", "Our DFT code, DD-RSH-CAM single point, 2 runs (24 atoms, 54 k-points): 5.6 to 6.1 min each on 32 vCPUs (AMD EPYC).", "Our DFT code, DD-RSH-CAM's screened stand-in single point with band energies, 2 runs (24 atoms, 54 k-points): 7.7 min (bands at 4 k-points) and 11 min (bands at 5 k-points) on 32 vCPUs.", "Our DFT code, r²SCAN single point (24 atoms, 24 k-points): 14 s on 4 vCPUs (AMD EPYC).", "Our DFT code, HSE06 single point with band energies, 3 runs (24 atoms, 54 k-points): from 6.4 min (bands at 4 k-points) to 9.2 min (bands at 10 k-points) on 32 vCPUs (AMD EPYC), summing to 24 min.", "Our DFT code, HSE06 single point (24 atoms, 54 k-points): 3.9 min on 32 vCPUs (AMD EPYC).", "Our DFT code, r²SCAN single point with band energies (24 atoms, 75 k-points, bands at 4 k-points): 10 s on 16 vCPUs (AMD EPYC).", "Our DFT code, r²SCAN DFPT permittivity and Born charges with their ground state (24 atoms, 18 k-points): 14 min on 16 vCPUs (AMD EPYC).", "Our DFT code, r²SCAN DFPT Γ-point phonons with their ground state (24 atoms, 18 k-points): 1.7 h on 16 vCPUs (AMD EPYC).", "pydefect, finite-size charge corrections, 10 runs: 2 to 4 s each on 4 vCPUs, summing to 26 s.", "Its runs, timed or not, include those on the perfect crystal, and the semilocal search for the defect's structures."]}}